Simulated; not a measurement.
{"formula": "YCo4P2", "space_group": "P4_2/mnm", "property": "magnetocrystalline anisotropy and orbital moments", "method": {"name": "r²SCAN with spin–orbit coupling, in the projected form, by second variation, summed by tetrahedra, without the spins' canting", "program": "dft", "known_error": "On 20 ferromagnetic metals in our tests, given their measured structures and orders, it had the measured easy direction for 16 and the anisotropy constant within a factor of two for 10, but another order can reverse its sign. r²SCAN has no unique form for spins that can tilt. On 60 random magnets with small cells, in the DFT code but with smearing, older PAW data and coarser k-meshes, the spin–orbit part in its multicollinear form, which we trust less, differed from the projected form's by a median of 21%, and had the other sign for 6."}, "notes": ["The anisotropy field is 2K/M, the magnetic hardness is √(K/μ₀M²), and the bound on the energy product is for a coercivity as large as that field.", "The anisotropy is for 0 K, and includes the dipolar energy. We haven't tested the orbital moments against measurements.", "The remaining notes are on the crystal's structure and ground state.", "r²SCAN puts the magnetic metals Cr, Fe and Co too low in energy beside many of their compounds, so one that has been made can seem unstable, most of all where that element is among its competing phases.", "r²SCAN can give a metal moments that are too large, or that the real one lacks, and can choose the wrong order."], "caution": "The crystal's structure or ground state is in some doubt; see the notes after the results.", "values": {"anisotropy_constant_MJ_per_m3": 0.52, "anisotropy_energy_meV_per_magnetic_atom": 0.074, "easy_axis": "c", "direction_is_clear_of_the_k_point_error": true, "anisotropy_field_T": 1.8, "magnetic_hardness_parameter": 1.13, "bound_on_the_energy_product_kJ_per_m3": 102, "spin_magnetisation_T": 0.72, "orbital_moments_μB": {"spins along c": {"Y": -0.013, "Co": 0.068}, "spins along a": {"Y": -0.009, "Co": 0.063}}}, "structure": {"cell": {"a": 7.038, "c": 3.639}, "sites": [["Y", "2a", 0, 0, 0], ["Co", "8i", 0.1577, 0.5832, 0], ["P", "4f", 0.2812, 0.2812, 0]], "relaxed_in": "r²SCAN", "starting_structure": "a calculated one from the Alexandria database"}, "ground_state": {"method": "r²SCAN", "program": "dft", "energy_above_hull_meV_per_atom": 73, "magnetic_order": "ferromagnetic", "kind_of_order_is_decided_in_this_method": false}, "notes_on_the_results": {"notes": ["Spin–orbit coupling is added to the collinear state by second variation. In r²SCAN the spin moments within atomic spheres are Y −0.03, Co 1.50 μB.", "The easy axis is c. Spins at right angles to it, along a, cost 0.074 meV per magnetic atom more, so K = 0.52 MJ/m³, to within about 0.03 from the k-points and how they are summed.", "In meV per magnetic atom, the energy along a less that along c is made of +0.064 from spin–orbit coupling in second variation with smearing, +0.005 from removing the smearing and +0.004 from the dipolar fields between the atoms (without a sample's shape). Half the change in each element's spin–orbit energy is Y −0.006, Co +0.065, P +0.006. That splits what two elements cause together equally between them, and would add up to the first part if second order were exact.", "Orbital moments are means over a site's atoms, projected on orthogonalised (Löwdin) atomic orbitals, in second variation, and positive where parallel to the atom's spin.", "The dipolar part is summed over the spin density of the run without spin–orbit coupling. It leaves out each atom's field on itself, taking an atom to be all the points that lie nearest to it. With touching spheres as the atoms, it would be +0.005 meV per magnetic atom, in place of +0.004.", "In its projected form, r²SCAN sees the spin density only along the direction that is being tested, so a tilt of the spins away from that direction has no exchange field. Symmetry lets the spins cant when they lie along some of these directions. The projected form leaves out the energy of that canting, which can exceed the whole anisotropy, and reverse its sign.", "The finest k-mesh has 2,000 points. The directions' energies are summed on it by tetrahedra, which have no smearing but converge more slowly with the k-mesh. The density, the spin and orbital moments and the elements' shares have a Gaussian smearing of 0.1 eV. The PAW data and the cutoff, of 561 eV, are the defaults of the DFT code.", "The remaining notes are on the crystal's structure and ground state.", "The magnetic order is undecided, since the lowest states are too close to rank with confidence."]}, "run_times": {"this_property": ["r²SCAN single point (14 atoms, 250 k-points, spin-polarised): 47 s on 4 vCPUs (Intel Xeon).", "NumPy and SciPy, dipolar sum over the spin density: 8 s on 4 vCPUs (Intel Xeon).", "r²SCAN single point with force-theorem magnetic anisotropy, continued from the converged state (14 atoms, 250 k-points, 2,000-point k-mesh for the non-self-consistent bands, spin-polarised): 5.3 min on 4 vCPUs (Intel Xeon).", "Together these used 25 vCPU-minutes."]}}